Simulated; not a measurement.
{"formula": "NaPbAs", "space_group": "P6_3mc", "property": "effective masses", "method": {"name": "r²SCAN+rVV10 without spin–orbit coupling or phonons, as the bare bands' conductivity masses, averaged over each edge's carriers at 300 K", "program": "The DFT code and BoltzTraP2 26.3.1", "known_error": "In our tests on two lead chalcogenides, of whose gaps spin–orbit coupling takes much, masses without it were about four times the measured ones or more."}, "notes": ["A carrier's mass is the harmonic mean over directions.", "The distance to the next band is the least at one k-point, among the states within 0.1 eV of the edge.", "Coordinates of k are in the reciprocal axes of the conventional cell.", "The remaining notes are on the crystal's structure and ground state.", "Without spin–orbit coupling, the gap in r²SCAN+rVV10 of a compound of Pb, Bi or Po can be far wider than the real one, as it is in PbTe and Bi₂Te₃.", "With spin–orbit coupling a gap in r²SCAN+rVV10 is usually too narrow, so it needn't be nearer the real one than the gap without."], "caution": "Some of these results are doubtful; see the notes after them.", "values": {"electron_mass_mₑ": 0.25, "electron_masses_by_direction_mₑ": {"in the ab plane": 0.22, "along c": 0.35}, "electron_density_of_states_mass_mₑ": 0.89, "effective_density_of_conduction_states_at_300_K_per_cm3": 2.1e+19, "conduction_bottom_at": "near k = (0.37, 0, 0)", "distance_to_the_next_conduction_band_eV": 1.17, "hole_mass_mₑ": 0.35, "hole_masses_by_direction_mₑ": {"in the ab plane": 0.47, "along c": 0.23}, "hole_density_of_states_mass_mₑ": 1.3, "effective_density_of_valence_states_at_300_K_per_cm3": 3.6e+19, "valence_top_at": "near k = (0.06, 0.05, 0)", "distance_to_the_next_valence_band_eV": 0.82}, "structure": {"cell": {"a": 4.211, "c": 10.908}, "sites": [["Na", "2b", "1/3", "2/3", 0], ["Pb", "2a", 0, 0, 0.2185], ["As", "2b", "1/3", "2/3", 0.3477]], "relaxed_in": "r²SCAN+rVV10", "starting_structure": "a calculated one, made by putting other elements into a structure from the Materials Project or the Crystallography Open Database and relaxing it with the learned potential PET-OMat"}, "ground_state": {"method": "r²SCAN+rVV10", "program": "dft", "energy_above_hull_meV_per_atom": 0, "magnetic_order": "none"}, "notes_on_the_results": {"notes": ["Spin–orbit coupling, which is left out, takes much of HSE06's least direct gap, so the real masses may be far from these, and even several times lighter.", "Spin–orbit coupling may invert these bands, which would make these masses false."]}, "run_times": {"this_property": ["r²SCAN+rVV10 single point with band energies, 2 runs (6 atoms, 192 k-points): 9 s (bands at 1 k-point) and 14 s (bands at 42 k-points) on 4 vCPUs (Intel Xeon).", "r²SCAN+rVV10 single point with band energies, 5 runs (6 atoms, 192 k-points): from 7 s (bands at 144 k-points) to 18 s (bands at 251 k-points) on 16 vCPUs (Intel Xeon), summing to 61 s.", "BoltzTraP2, band interpolation and Boltzmann transport (6 atoms, 2 bands, 624 irreducible k-points): 30 s on 4 vCPUs (AMD EPYC).", "Together these used 20 vCPU-minutes."]}}